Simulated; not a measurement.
{"formula": "GaS", "space_group": "P6_3/mmc", "property": "phonon spectrum", "method": {"name": "harmonic phonons by finite displacements in r²SCAN+rVV10", "program": "The DFT code for the forces and phonopy 4.13 for the interpolation, with our own scripts for the force constants and sums", "known_error": "In our tests of r²SCAN on insulators without moments, the highest optical frequency at Γ, without any longitudinal shift, was typically 1.3% from the measured one (91 crystals) and the entropy at 298 K 1.2% (62), with nine in ten within about 6 and 4%, but one soft polar mode was 30% too low."}, "notes": ["The force constants are from frozen waves at 4 distinct wavevectors, on a superlattice that is at least 7 Å across.", "The LO–TO splitting is from Born charges and ε∞ found by perturbation theory with r²SCAN.", "The sums over the modes are given whether or not the crystal survives to each temperature, and leave out anharmonicity and thermal expansion.", "An instability between the calculated wavevectors could be missed, as could a weak one to a uniform strain.", "The Debye temperature is that of a Debye spectrum with the same mean frequency, and can lie far from the usual one, which rests on the sound waves.", "The dispersion's lines are in the reciprocal axes of the conventional cell, and run from Γ up to the wave that doubles the primitive cell. A point with * is interpolated, which is least sure for the lowest branches, and can make a real mode imaginary. At ζ = 0 the longitudinal modes have their shift for that direction. On a superlattice under 10 Å across, a low mode with * can be off by half or more, as one was in our test of HfVGe.", "The remaining notes are on the crystal's structure and ground state.", "The gap in r²SCAN+rVV10 is typically 20 to 30% too narrow, by our tests."], "caution": "Some of these results are doubtful; see the notes after them.", "structure": {"cell": {"a": 3.581, "c": 15.507}, "sites": [["Ga", "4e", 0, 0, 0.1714], ["S", "4f", "1/3", "2/3", 0.1024]], "relaxed_in": "r²SCAN+rVV10", "starting_structure": "a calculated one from the Materials Project"}, "values": {"has_imaginary_modes": false, "highest_frequency_cm-1": 377, "optical_frequencies_at_gamma_cm-1": [22, 22, 40, 72, 72, 74, 74, 182, 189, 291, 291, 294, 294, 295, 295, 298, 298, 322, 342, 364, 366], "frequencies_at_zone_boundary_cm-1": {"A": [16, 16, 16, 16, 28, 28, 73, 73, 73, 73, 185, 185, 292, 292, 292, 292, 297, 297, 297, 297, 339, 339, 365, 365], "M": [87, 89, 90, 90, 104, 105, 117, 118, 172, 174, 224, 226, 297, 300, 301, 305, 305, 306, 314, 315, 342, 343, 377, 377], "L": [88, 88, 89, 89, 105, 105, 118, 118, 173, 173, 225, 225, 298, 298, 304, 304, 306, 306, 314, 314, 343, 343, 377, 377]}, "dispersion_cm-1": {"(ζ, 0, 0)": {"ζ = 0": [0, 0, 0, 22, 22, 40, 72, 72, 74, 74, 182, 189, 291, 291, 294, 294, 295, 298, 298, 322, 342, 359, 364, 366], "ζ = 1/8*": [29, 34, 41, 47, 71, 73, 80, 83, 102, 104, 182, 187, 291, 294, 296, 299, 305, 310, 316, 318, 336, 355, 361, 364], "ζ = 1/4*": [57, 62, 63, 66, 97, 100, 106, 111, 145, 147, 192, 193, 294, 297, 298, 301, 307, 312, 324, 326, 339, 340, 363, 369], "ζ = 3/8*": [80, 80, 81, 84, 106, 111, 112, 114, 168, 171, 214, 216, 296, 299, 300, 304, 304, 306, 316, 323, 338, 344, 372, 375], "ζ = 1/2": [87, 89, 90, 90, 104, 105, 117, 118, 172, 174, 224, 226, 297, 300, 301, 305, 305, 306, 314, 315, 342, 343, 377, 377]}, "(ζ, ζ, 0)": {"ζ = 0": [0, 0, 0, 22, 22, 40, 72, 72, 74, 74, 182, 189, 291, 291, 294, 294, 295, 298, 298, 322, 342, 359, 364, 366], "ζ = 1/6*": [62, 67, 79, 86, 104, 109, 113, 116, 148, 151, 196, 196, 298, 300, 303, 305, 305, 310, 324, 328, 337, 338, 362, 367], "ζ = 1/4*": [68, 75, 76, 80, 131, 132, 136, 138, 170, 171, 210, 211, 299, 301, 309, 309, 311, 311, 322, 326, 331, 336, 364, 366], "ζ = 1/3*": [55, 55, 77, 81, 141, 141, 148, 148, 182, 182, 211, 214, 298, 298, 306, 306, 321, 321, 323, 327, 333, 333, 359, 362], "ζ = 1/2": [87, 89, 90, 90, 104, 105, 117, 118, 172, 174, 224, 226, 297, 300, 301, 305, 305, 306, 314, 315, 342, 343, 377, 377]}, "(0, 0, ζ)": {"ζ = 0": [0, 0, 0, 22, 22, 40, 72, 72, 74, 74, 182, 189, 291, 291, 294, 294, 295, 295, 298, 298, 338, 342, 364, 366], "ζ = 1/8*": [4, 4, 8, 22, 22, 40, 72, 72, 74, 74, 182, 188, 291, 291, 293, 293, 296, 296, 298, 298, 338, 341, 364, 366], "ζ = 1/4*": [8, 8, 15, 21, 21, 37, 73, 73, 74, 74, 183, 188, 291, 291, 293, 293, 296, 296, 298, 298, 338, 341, 364, 366], "ζ = 3/8*": [12, 12, 18, 18, 22, 33, 73, 73, 74, 74, 184, 187, 291, 291, 292, 292, 297, 297, 298, 298, 339, 340, 364, 365], "ζ = 1/2": [16, 16, 16, 16, 28, 28, 73, 73, 73, 73, 185, 185, 292, 292, 292, 292, 297, 297, 297, 297, 339, 339, 365, 365]}}, "density_of_states": {"bin_width_cm-1": 20, "percent_of_modes": [0, 1, 3, 8, 8, 8, 6, 2, 5, 3, 5, 1, 0, 0, 7, 21, 10, 3, 8]}, "mean_frequency_cm-1": 222, "mean_frequency_by_element_cm-1": {"Ga": 177, "S": 267}, "debye_temperature_of_the_mean_frequency_K": 426, "widest_gap_cm-1": 65, "branch_groups": [{"branches": 12, "range_cm-1": [0, 226], "kinetic_energy_percent": {"Ga": 72, "S": 28}}, {"branches": 12, "range_cm-1": [291, 377], "kinetic_energy_percent": {"S": 72, "Ga": 28}}], "zero_point_energy_meV_per_atom": 41.3, "vibrational_free_energy_meV_per_atom": {"50 K": 41, "100 K": 38, "200 K": 22, "298 K": -3, "600 K": -121, "1000 K": -336}, "vibrational_entropy_J_per_K_mol_atoms": {"50 K": 3.0, "100 K": 9.1, "200 K": 20.3, "298 K": 28.7, "600 K": 45.1, "1000 K": 57.6}, "isochoric_heat_capacity_J_per_K_mol_atoms": {"50 K": 5.7, "100 K": 12.3, "200 K": 19.7, "298 K": 22.3, "600 K": 24.2, "1000 K": 24.7}, "isochoric_specific_heat_at_298_K_J_per_g_K": 0.438, "mean_on_site_force_constant_N_per_m": {"Ga": 172, "S": 152}, "rms_displacement_along_one_axis_at_298_K_Å": {"Ga": 0.104, "S": 0.103}, "rms_displacement_along_one_axis_at_0_K_Å": {"Ga": 0.045, "S": 0.051}, "rms_displacement_by_axis_at_298_K_Å": {"Ga": {"c": 0.111, "perpendicular to c": 0.101}, "S": {"c": 0.119, "perpendicular to c": 0.094}}}, "measured": ["Measured: Debye temperature 215 K (hexagonal).", "Measured: heat capacity 23 J/(K·mol of atoms) (298.15 K).", "Measured: heat capacity 10.998 cal/(mol K) (298 K).", "Measured: heat capacity 46 J/(mol K), or 23 J/(K·mol of atoms) (298.15 K).", "Measured: highest zone-centre phonon 360.7 cm⁻¹ (β, 298 K, A1g mode, Raman).", "Measured: highest zone-centre phonon 359.9 cm⁻¹ (β, 298 K, A1g mode, Raman).", "Measured: standard entropy 57.7 J/(mol K) (298.15 K).", "Measured: standard entropy 13.8 cal/(mol K) (298 K)."], "ground_state": {"method": "r²SCAN+rVV10", "program": "dft", "energy_above_hull_meV_per_atom": 0, "magnetic_order": "none"}, "notes_on_the_results": {"notes": ["The optical frequencies at Γ are without the shift of the longitudinal modes, which takes none above the highest.", "The zone's boundary is listed only where a wave doubles the cell. The softest mode there has 69% of its kinetic energy on Ga and 31% on S, and moves the atoms mostly perpendicular to c.", "The displacements are rough, since they rest on long waves that slide layers, chains or molecules past one another."]}, "run_times": {"this_property": ["r²SCAN+rVV10 single point (8 atoms, 200 k-points): 22 s on 4 vCPUs (AMD EPYC).", "r²SCAN+rVV10 single point, 14 runs: from 23 s (8 atoms, 200 k-points) to 84 s (16 atoms, 100 k-points) on 16 vCPUs, summing to 12 min.", "r²SCAN DFPT permittivity and Born charges with their ground state (8 atoms, 128 k-points, 128-point k-mesh for the field's response in a reduced basis): 77 s on 16 vCPUs (AMD EPYC).", "phonopy, phonon spectrum and thermal properties from given force constants (8 atoms): 2 s on 4 vCPUs (Intel Xeon).", "phonopy, phonon density of states from given force constants (8 atoms): 2 s on 4 vCPUs (Intel Xeon).", "phonopy, phonon dispersion from given force constants (8 atoms): 2 s on 4 vCPUs (Intel Xeon).", "Together these used 3.6 vCPU-hours."]}}